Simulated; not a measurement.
{"formula": "BaMgBe2(BO3)2F2", "space_group": "P-3c1", "property": "spin–orbit splittings at the band edges", "method": {"name": "r²SCAN with spin–orbit coupling", "program": "dft", "known_error": "In our tests on 11 semiconductors with no atom heavier than tellurium, r²SCAN's split-off energies were typically 5% under the measured ones (in Carrier and Wei, arXiv:cond-mat/0403409), while its gaps are usually too narrow, and its spin splittings have had only one test against measurement (Sakano et al., arXiv:1205.3005)."}, "notes": ["The bands, and so the gap, were made self-consistent with spin–orbit coupling, with no atom moved.", "The crystal has an inversion, which with time reversal keeps every level twofold, so no band's spins are split.", "The remaining notes are on the crystal's structure and ground state.", "The gap in r²SCAN is typically 20 to 30% too narrow, by our tests."], "structure": {"cell": {"a": 4.589, "c": 15.375}, "sites": [["Ba", "2a", 0, 0, 0.25], ["Mg", "2b", 0, 0, 0], ["Be", "4d", "1/3", "2/3", 0.1118], ["B", "4d", "1/3", "2/3", 0.4144], ["O", "12g", 0.0265, 0.3733, 0.4147], ["F", "4d", "1/3", "2/3", 0.217]], "relaxed_in": "r²SCAN", "starting_structure": "a calculated one from the Open Quantum Materials Database"}, "values": {"r²SCAN_gap_without_the_coupling_eV": 7.18, "r²SCAN_gap_with_the_coupling_eV": 7.17, "valence_top_at": "Γ", "conduction_bottom_at": "Γ", "valence_spin_splitting_meV": 0, "valence_spin_splitting_coefficient_α_eV_Å": 0, "conduction_spin_splitting_meV": 0, "conduction_spin_splitting_coefficient_α_eV_Å": 0}, "ground_state": {"method": "r²SCAN", "program": "dft", "energy_above_hull_meV_per_atom": 0, "magnetic_order": "none"}, "notes_on_the_results": {"notes": ["Without the coupling, neither edge is a threefold level that lies clear of the other bands, so no split-off energy is given."]}, "run_times": {"this_property": ["r²SCAN+SOC single point with band energies (28 atoms, 36 k-points, with a search for the band edges over many further k-points): 14 s on 16 vCPUs (AMD EPYC)."]}}